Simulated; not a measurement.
{"formula": "VTe", "space_group": "P4/nmm", "property": "refractive index and optical absorption", "method": {"name": "r²SCAN+rVV10 by independent particles, moved to HSE06's gap, without excitons, local fields, phonons or spin–orbit coupling", "program": "The DFT code for HSE06 without symmetry, with its own PAW data, and the DFT code for the rest", "known_error": "We have no test on magnets, and in our tests on 54 other crystals with direct gaps over 1.2 eV, it missed the refractive index measured below the gap by 3% on average."}, "notes": ["The shift exceeds the gap that it corrects, so the strength of the absorption near the edge is uncertain. Where that absorption is strong, the index is uncertain too, even at long wavelengths. In a magnet one shift for all transitions is crude, and those within an ion's own shell, which colour many such crystals, are missing. Its magnetic order, with its orbitals, has less symmetry than the given structure, and so adds to any difference between polarisations. Domains, or warmth, would average that part out. Local fields would lower the index and the absorption most for light polarised perpendicular to its layers. In our tests on four layered semiconductors, that index less the one within the layers was 0.2 to 0.6 too high, so a large birefringence may be half the real one, and a small one many times too small or of the wrong sign. If p, d or f levels of Te form a band edge, spin–orbit coupling mixes them, which can brighten a weak or forbidden transition, though not one that parity forbids, and can shrink the spread between polarisations.", "Spin–orbit coupling, which is left out, may change the gap and this spectrum.", "HSE06 can open a false gap in a magnetic chalcogenide, pnictide or intermetallic compound of V, Cr, Fe, Co or Ni that is really a metal, or make a real gap far too wide: in one of our tests three times the measured one.", "The onsets share the error of HSE06's gap. In our tests on 44 magnetic insulators of 3d metals, HSE06 missed the measured gap, mostly an edge of absorption, by 0.7 eV on average, and was usually too wide.", "The remaining notes are on the crystal's structure and ground state.", "The ground state's two gaps alone don't show whether spin–orbit coupling has inverted the bands.", "r²SCAN+rVV10 can choose the wrong magnetic order, or give one to a crystal that really has none."], "caution": "Some of these results are doubtful; see the notes after them.", "values": {"refractive_index_at_long_wavelengths": 3.63, "electronic_permittivity": 13.3, "refractive_index_at_589_nm": 5.16, "refractive_index_at_589_nm_by_polarisation": {"across c": 6.02, "along c": 3.56}, "birefringence_at_long_wavelengths": 1.031, "birefringence_at_589_nm": 3.318, "abbe_number": null, "onset_of_direct_absorption_at_1_per_μm_eV": 0.96, "onset_above_band_gap_eV": 0.32, "onset_of_direct_absorption_at_10_per_μm_eV": 1.78, "direct_absorption_at_589_nm_per_μm": 39, "efficiency_of_an_ideal_solar_cell_0.5_μm_thick_by_direct_absorption_percent": 16.1}, "structure": {"origin_choice": 2, "cell": {"a": 3.893, "c": 6.714}, "sites": [["V", "2a", 0.75, 0.25, 0], ["Te", "2c", 0.25, 0.25, 0.2773]], "relaxed_in": "r²SCAN+rVV10", "starting_structure": "a calculated one from the Alexandria database"}, "ground_state": {"method": "r²SCAN+rVV10", "program": "dft", "energy_above_hull_meV_per_atom": 307, "magnetic_order": "antiferromagnetic"}, "notes_on_the_results": {"notes": ["Every transition is moved up by 0.72 eV, which makes the least direct gap 0.95 eV, as in HSE06. The band gap in HSE06 is 0.64 eV, and without phonons nothing is absorbed between the two. The spectrum's run in the DFT code moved the transitions up by 0.51 eV, and our own script moved them from there to HSE06's direct gap, keeping their dipoles and finding the change in ε₁ by the Kramers–Kronig relation.", "Those HSE06 gaps are of the lowest state from five starts without symmetry, on the same structure, which wasn't relaxed in that state. The spectrum's shape is still that of r²SCAN+rVV10's own state, whose orbitals may be filled another way, so it's less sure than usual, above all near the edge.", "The transition across r²SCAN+rVV10's least direct gap is weak: its Kane energy 2|p|²/m is 0.26 eV, as a mean over polarisations (0.00 across c and 0.78 along c). The first transition at that point whose mean Kane energy is 1 eV or more lies 1.63 eV higher.", "Some polarisation reaches 1 per μm at 0.95 eV, and at 1.33 eV all of them do, a spread of 0.38 eV. By axis, it is first reached at 1.28 eV across c and 0.95 eV along c.", "Up to 8 eV, the mean ε₂, smoothed, has peaks of 22 at 2.2 eV, 14 at 3.3 eV and 8.2 at 6.2 eV.", "Light of 589 nm lies above the direct gap, so the index there is the real part of a complex one, which we haven't tested and which can change fast with the wavelength. The mean index doesn't rise from 656 nm to 486, where it is 4.64 and 3.15, so it has no Abbe number.", "The mean indices, the absorption, its onsets and the efficiency are from n and k averaged over the three principal polarisations, whose permittivities are the eigenvalues of the complex tensor. The electronic permittivity is the mean of those eigenvalues in the static limit, and so needn't be the mean index squared. At 589 nm the three polarisations have indices of 3.56, 5.03 and 6.88, and coefficients 4πk/λ of 12, 47 and 57 per μm. The calculated state has less symmetry than the space group, so the principal polarisations aren't those that the space group singles out, and this spectrum is that of one domain. A figure across c is from ε averaged over that plane. The onsets that are given for single polarisations are for linear ones, which needn't be these. Where the polarisations differ much, a real film or powder can be far from their mean, depending on its grains' size and orientation.", "Sunlight (AM1.5G) offers 61.2 mA/cm² above the band gap of 0.64 eV, of which a film 500 nm thick on a mirror, with no reflection at its front, absorbs 48.7 by direct transitions. With only the radiative loss of a perfect absorber with that gap, a film's efficiency would be 16.1%. That is as uncertain as the absorption near the edge.", "The order of its spins splits polarisations that the given structure makes alike, so the spread of the onsets is unsure, and the birefringence may owe something to that order.", "The remaining notes are on the crystal's structure and ground state.", "The crystal's relaxation began in space group Pmmn with 4 atoms in the primitive cell, and ended within 0.03 Å of the higher symmetry of space group P4/nmm.", "The crystal lies 307 meV per atom above another structure of this formula, in space group P6_3/mmc.", "In its magnetic order, a distortion strains the crystal by up to 0.7%, which is averaged out in the structure that is given.", "Calculated moments can open a gap as narrow as this crystal's in one that is really a metal, as r²SCAN's do in TaSe₂, though a real gap may also be wider."]}, "run_times": {"this_property": ["HSE06 single point with band energies, 2 runs (8 atoms, 32 k-points, bands at 5 k-points, spin-polarised): 24 to 28 s each on 16 vCPUs (AMD EPYC).", "PBEsol+U single point, 2 runs (8 atoms, 16 k-points, spin-polarised): 6 s each on 4 vCPUs (AMD EPYC).", "PBEsol+U search for the lowest filling of the orbitals (8 atoms, 16 k-points, spin-polarised, light settings): 20 s on 4 vCPUs (AMD EPYC).", "HSE06 single point (8 atoms, 32 k-points, spin-polarised): 2.9 min on 16 vCPUs (AMD EPYC).", "HSE06 single point with band energies (8 atoms, 32 k-points, spin-polarised, from the usual start, bands at 10 k-points): 61 s on 16 vCPUs (Intel Xeon).", "HSE06 search for a lower state (8 atoms, 32 k-points, spin-polarised, without symmetry, with all 5 starts and their SCFs on moved atoms, bands at 15 k-points): 5.8 min on 16 vCPUs (Intel Xeon).", "r²SCAN+rVV10 single point with independent-particle optics, 2 runs (8 atoms, 180 k-points, spin-polarised): 39 s (1 k-point for the optics, 31 empty bands) and 5.2 min (58 empty bands) on 16 vCPUs (AMD EPYC).", "Together these used 4.4 vCPU-hours.", "Of these, the runs added for an absorption spectrum (methods run: r²SCAN+rVV10) used 93 vCPU-minutes.", "A calculation may also rest on runs that weren't added for it."]}}